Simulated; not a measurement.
{"formula": "CsAg2GaF6", "space_group": "R-3", "property": "band gap", "method": {"name": "HSE06, without phonons or spin–orbit coupling, but for the values that name the coupling", "program": "dft"}, "notes": ["The change that spin–orbit coupling makes to the gap is from HSE06 made self-consistent with it.", "Coordinates of k are in the reciprocal axes of the conventional cell."], "structure": {"cell": {"a": 6.321, "c": 14.742}, "sites": [["Cs", "3a", 0, 0, 0], ["Ag", "6c", 0, 0, 0.2798], ["Ga", "3b", 0, 0, 0.5], ["F", "18f", 0.0464, 0.2632, 0.4244]], "relaxed_in": "r²SCAN", "starting_structure": "a calculated one from the Alexandria database"}, "values": {"band_gap_eV": 4.3, "gap_type": "direct", "valence_top_at": "Γ", "conduction_bottom_at": "Γ", "least_direct_gap_eV": 4.3, "band_gap_with_spin_orbit_eV": 4.19, "least_direct_gap_with_spin_orbit_eV": 4.19}, "ground_state": {"method": "r²SCAN", "program": "dft", "energy_above_hull_meV_per_atom": 47, "band_gap_eV": 2.81, "magnetic_order": "none"}, "notes_on_the_results": {"notes": ["The valence bands are as high at the zone-boundary point k = (0.5, 0, 0.5), to within 0.01 eV."], "on_the_method": {"known_error": "In our tests on ten ionic halides to which it gave 4 to 6 eV, HSE06 was 1.1 to 2.6 eV narrower than the measured band gap."}}, "run_times": {"this_property": ["HSE06 single point with band energies (10 atoms, 4×4×4 k-mesh, bands at 1 k-point): 15 s on 16 vCPUs (Intel Xeon).", "r²SCAN+SOC single point with band energies (10 atoms, 50 k-points, with a search for the band edges over many further k-points): 11 s on 16 vCPUs (Intel Xeon).", "HSE06+SOC single point (10 atoms, 4×4×4 k-mesh): 1.8 min on 16 vCPUs (Intel Xeon).", "Together these used 36 vCPU-minutes."]}}